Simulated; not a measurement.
{"formula": "NaGa(CO3)2", "space_group": "R-3", "property": "relaxed structure and formation energy", "method": {"name": "r²SCAN", "program": "dft", "known_error": "On oxides and halides in our tests, it missed measured formation enthalpies by 0.07 eV per atom and volumes by 1% on average. Its competing phases and elements may have used any of our builds. Put on one zero, their energies agreed within 0.13 meV per atom in nine of ten, but about one magnetic run in fifty ended in another state."}, "notes": ["A learned potential took the relaxation's first steps, and DFT finished it. No distortion of lower symmetry was looked for, except any that an order of spins or orbitals brings, so the crystal may be unstable against one.", "The hull is built from a list of measured and predicted phases of these elements, in the same method. Most of those were relaxed by a learned potential and then loosely by DFT, which in a few left the potential's cell as it was.", "The formation energy is relative to bcc Na, α-Ga, graphite and O₂ molecules.", "Our list of phases has no other structure of this formula, so none was compared.", "The gap in r²SCAN is typically 20 to 30% too narrow, by our tests."], "structure": {"cell": {"a": 4.681, "c": 15.915}, "sites": [["Na", "3a", 0, 0, 0], ["Ga", "3b", 0, 0, 0.5], ["C", "6c", 0, 0, 0.2368], ["O", "18f", 0.0354, 0.2902, 0.2385]], "relaxed_in": "r²SCAN", "before_relaxation": {"source": "a calculated one, made by putting other elements into a structure from the Materials Project or the Crystallography Open Database and relaxing it with the learned potential PET-OMat", "space_group": "R-3", "cell": {"a": 4.754, "c": 16.275}, "sites": [["Na", "3a", 0, 0, 0], ["Ga", "3b", 0, 0, 0.5], ["C", "6c", 0, 0, 0.2363], ["O", "18f", 0.036, 0.289, 0.2382]]}}, "values": {"formation_energy_eV_per_atom": -1.767, "energy_above_hull_meV_per_atom": 0, "cohesive_energy_eV_per_atom": 5.39, "band_gap_eV": 4.64, "gap_is_direct": false, "least_direct_gap_eV": 5.54, "density_g_per_cm3": 3.51, "volume_Å3_per_atom": 10.07, "magnetic_order": "none", "dimensions_of_bonding": 3, "is_polar": false, "nearest_neighbours_Å": {"C–O": 1.28, "Ga–O": 1.98, "Na–O": 2.38}, "neighbours": {"Na": "6 O at 2.38 Å [NaO₆ octahedron, angles 84 to 96°]", "Ga": "6 O at 1.98 Å [GaO₆ octahedron]", "C": "3 O at 1.28 Å", "O": "1 C at 1.28 Å, 1 Ga at 1.98 Å (C–O–Ga 126°) and 1 Na at 2.38 Å"}, "shortest_distances_of_other_pairs_Å": {"Na–Ga": 3.79}, "lowest_mixture_of_other_formulas": [{"formula": "Na2C2O5", "space_group": "P-1", "share_of_atoms": 0.45, "formation_energy_eV_per_atom": -1.72, "structure_is_from": "our own calculations"}, {"formula": "CO2", "space_group": "Pa-3", "share_of_atoms": 0.3, "formation_energy_eV_per_atom": -1.365, "structure_is_from": "the Materials Project"}, {"formula": "Ga2O3", "space_group": "C2/m", "share_of_atoms": 0.25, "formation_energy_eV_per_atom": -2.087, "structure_is_from": "the Materials Project"}], "energy_above_that_mixture_meV_per_atom": -62}, "notes_on_the_results": {"notes": ["Through its 6 O, Na shares corners with 6 Ga and 6 C. Through its 6 O, Ga shares corners with 6 Na and 6 C. Through its 3 O, C shares corners with 3 Na and 3 Ga.", "The relaxed crystal is itself among the listed phases, one from Alexandria.", "No moments survive from a start with parallel spins.", "The band gap is indirect, from a point near k = (0.58, −0.4, 0.11) to the zone-boundary point k = (0, 0, 1.5). The least direct gap lies at a point near k = (0.01, 0.02, 1.21). Here k is in the reciprocal axes of the conventional cell."]}, "run_times": {"relaxation_and_ground_state": ["The learned potential PET-MAD, first guess at the structure, which DFT may not use (10 atoms): 13 s on 4 vCPUs (AMD EPYC).", "r²SCAN single point, 2 runs (10 atoms): 21 s (100 k-points, spin-polarised) and 27 s (432 k-points) on 4 vCPUs (AMD EPYC 7R43).", "r²SCAN relaxation (10 atoms, 100 k-points, 6 steps): 8 s on 4 vCPUs (Intel Xeon 6975P-C).", "r²SCAN single point with band energies, 3 runs (10 atoms, 100 k-points): from 6 s (bands at 38 k-points) to 13 s (bands at 80 k-points) on 4 vCPUs, summing to 30 s.", "Together these used 6.6 vCPU-minutes."]}}